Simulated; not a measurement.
{"formula": "C16H28CoN10O10", "space_group": "P-1", "property": "effective masses", "method": {"name": "r²SCAN+rVV10 without spin–orbit coupling or phonons, as the bare bands' conductivity masses, averaged over each edge's carriers at 300 K", "program": "The DFT code and BoltzTraP2 26.3.1"}, "notes": ["A carrier's mass is the harmonic mean over directions.", "The distance to the next band is the least at one k-point, among the states within 0.1 eV of the edge.", "A density-of-states mass is that of one band with both spins which would hold as many carriers.", "The moments are held in their order, which a real crystal may have lost at 300 K. Another order, even of nearly the same energy, can halve or double a heavy mass.", "Values are capped at 50 mₑ. A heavier mass is only rough, and the interpolation's noise can make it far too light.", "Coordinates of k are in the reciprocal axes of the conventional cell.", "The remaining notes are on the crystal's structure and ground state.", "Without a U, the gap in r²SCAN+rVV10 of a compound with moments on an open d shell can be several times too narrow.", "r²SCAN+rVV10 can choose the wrong magnetic order, or give one to a crystal that really has none."], "caution": "Some of these results are doubtful; see the notes after them.", "structure": {"cell": {"a": 7.48, "b": 8.971, "c": 9.062, "alpha": 95.72, "beta": 107.04, "gamma": 95.85}, "sites": [["Co", "1a", 0, 0, 0], ["C", "2i", 0.0702, 0.8582, 0.3107], ["C", "2i", 0.1411, 0.7916, 0.5823], ["C", "2i", 0.246, 0.0735, 0.3506], ["C", "2i", 0.2566, 0.6649, 0.5982], ["C", "2i", 0.2755, 0.0234, 0.4924], ["C", "2i", 0.4016, 0.6377, 0.7224], ["C", "2i", 0.435, 0.3138, 0.8609], ["C", "2i", 0.4512, 0.6012, 0.228], ["O", "2i", 0.0098, 0.5441, 0.8179], ["O", "2i", 0.1108, 0.2268, 0.057], ["O", "2i", 0.247, 0.9578, 0.9468], ["O", "2i", 0.3083, 0.3762, 0.8972], ["O", "2i", 0.4776, 0.1861, 0.892], ["N", "2i", 0.1173, 0.9696, 0.2377], ["N", "2i", 0.1629, 0.8866, 0.465], ["N", "2i", 0.2128, 0.5412, 0.4886], ["N", "2i", 0.3209, 0.4396, 0.5381], ["N", "2i", 0.4365, 0.498, 0.6796], ["H", "2i", 0.0294, 0.2421, 0.7421], ["H", "2i", -0.0078, 0.7447, 0.55], ["H", "2i", 0.0497, 0.3052, 0.1015], ["H", "2i", 0.0577, 0.4894, 0.2933], ["H", "2i", 0.1291, 0.5038, 0.8415], ["H", "2i", 0.1804, 0.2776, 0.9951], ["H", "2i", 0.1755, 0.8633, 0.6939], ["H", "2i", 0.3042, 0.1781, 0.3232], ["H", "2i", 0.3313, 0.9016, 0.0178], ["H", "2i", 0.3264, 0.0468, 0.9333], ["H", "2i", 0.364, 0.0701, 0.6081], ["H", "2i", 0.3242, 0.5355, 0.1455], ["H", "2i", 0.4088, 0.6806, 0.306], ["H", "2i", 0.4765, 0.703, 0.834]], "relaxed_in": "r²SCAN+rVV10", "starting_structure": "a measured one from the Crystallography Open Database"}, "values": {"electron_mass_mₑ": "over 50", "electron_masses_by_direction_mₑ": {"at 2° from c": "over 50", "at 9° from the normal to the bc plane": "over 50", "at 2° from the normal to the ac plane": "over 50"}, "electron_density_of_states_mass_mₑ": 16, "effective_density_of_conduction_states_at_300_K_per_cm3": 1.6e+21, "conduction_bottom_at": "zone-boundary point k = (0, 0.5, −0.5)", "distance_to_the_next_conduction_band_of_its_spin_eV": 0.81, "distance_to_the_conduction_bottom_of_the_other_spin_eV": 0.82, "hole_mass_mₑ": "over 50", "hole_masses_by_direction_mₑ": {"at 11° from the normal to the ab plane": "over 50", "at 7° from a": "over 50", "normal to the ac plane": "over 50"}, "hole_density_of_states_mass_mₑ": 15, "effective_density_of_valence_states_at_300_K_per_cm3": 1.5e+21, "valence_top_at": "zone-boundary point k = (−0.5, 0.5, 0.5)", "distance_to_the_next_valence_band_of_its_spin_eV": 0.16, "distance_to_the_valence_top_of_the_other_spin_eV": 0.67}, "ground_state": {"method": "r²SCAN+rVV10", "program": "dft", "energy_above_hull_meV_per_atom": 192, "magnetic_order": "ferromagnetic", "kind_of_order_is_decided_in_this_method": false}, "notes_on_the_results": {"notes": ["Electrons, whose edge lies at the zone-boundary point k = (0, 0.5, −0.5): 2100 mₑ at 2° from c, 4400 at 9° from the normal to the bc plane and 31000 at 2° from the normal to the ac plane, with a harmonic mean of 4100. Their density-of-states mass, that of one band with both spins which would hold as many carriers as all their valleys do, is 15.9 mₑ. At the edge's own wavevector, the next band of its spin lies 0.87 eV higher. Among the states within 0.1 eV of the edge, that vertical distance falls to about 0.81 eV. The other spin's edge lies about 0.82 eV higher.", "The valence band comes within 0.02 eV of its top at the zone-boundary point k = (0, 0.5, −0.5) too.", "Holes, whose edge lies at the zone-boundary point k = (−0.5, 0.5, 0.5): 410 mₑ at 11° from the normal to the ab plane, 1000 at 7° from a and 22000 normal to the ac plane, with a harmonic mean of 870. Their band comes within 0.02 eV of that edge at the zone-boundary point k = (0, 0.5, −0.5), where the gap counts as direct. Their density-of-states mass, that of one band with both spins which would hold as many carriers as all their valleys do, is 15.2 mₑ. At the edge's own wavevector, the next band of its spin lies 0.17 eV lower. Among the states within 0.1 eV of the edge, that vertical distance falls to about 0.16 eV. The other spin's edge lies about 0.67 eV lower.", "HSE06 puts the conduction bottom at zone-boundary point k = (0.5, 0, 0), so the electrons' masses may differ from these.", "HSE06 puts the valence top at zone-boundary point k = (0.5, 0, 0), so the holes' masses may differ from these.", "The gap of these bands, 1.88 eV, is well under HSE06's, 4.72, but HSE06 can overstate the gaps of such compounds, so either may be the nearer.", "The remaining notes are on the crystal's structure and ground state.", "Its volume ends 7% smaller than in the measured structure from which it began. The calculation leaves out thermal and zero-point expansion.", "The magnetic order is undecided, since the lowest states are too close to rank with confidence. The spins lie 7.5 Å or more apart and hardly couple, so they would be paramagnetic at all but the lowest temperatures."], "on_the_method": {"known_error": "We have no test on magnets or on crystals of molecules or on bands as narrow as its electrons' and holes', whose masses depend strongly on the functional, and whose real carriers often hop as small polarons."}}, "run_times": {"this_property": ["r²SCAN+rVV10 single point with band energies, 5 runs (65 atoms, 72 k-points, spin-polarised): from 77 s (bands at 36 k-points) to 6.9 min (bands at 320 k-points) on 16 vCPUs (Intel Xeon), summing to 16 min.", "BoltzTraP2, band interpolation and Boltzmann transport (65 atoms, 3 bands, 50 irreducible k-points): 3 s on 4 vCPUs (AMD EPYC).", "Together these used 4.1 vCPU-hours."]}}